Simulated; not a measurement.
{"formula": "HfRuIr6", "space_group": "P4/mmm", "property": "band gap", "method": {"name": "HSE06, without phonons or spin–orbit coupling", "program": "dft", "known_error": "In our tests HSE06 closed several narrow gaps, of up to 0.3 eV, and an optical one of 0.75 eV. A zero can also be false where the real crystal has a lower symmetry."}, "structure": {"cell": {"a": 5.514, "c": 3.876}, "sites": [["Hf", "1a", 0, 0, 0], ["Ru", "1c", 0.5, 0.5, 0], ["Ir", "2f", 0, 0.5, 0], ["Ir", "4k", 0.2598, 0.2598, 0.5]], "relaxed_in": "r²SCAN", "starting_structure": "a calculated one from the Alexandria database"}, "values": {"band_gap_eV": 0.0, "band_gap_with_spin_orbit_eV": null}, "ground_state": {"method": "r²SCAN", "program": "dft", "energy_above_hull_meV_per_atom": 61, "band_gap_eV": 0.0, "band_gap_with_spin_orbit_eV": 0.0, "magnetic_order": "none"}, "notes_on_the_results": {"notes": ["HSE06 with spin–orbit coupling wasn't run, since so plain a metal would have no gap with it either."]}, "run_times": {"this_property": ["HSE06 single point with band energies (8 atoms, 175 k-points, bands at 9 k-points): 23 s on 16 vCPUs (Intel Xeon)."]}}